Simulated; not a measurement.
{"series": "Cd in conducting borides, oxides and phosphides, on a metal's site", "what_changes": "the host", "about": "These values are gathered from the members' own records, and the series may have further members that aren't given here. A pair of members is compared in the methods that have both. The methods disagree on it if two put it in opposite orders, each by more than any stated margin, and it's otherwise too close to tell if one is within that margin. Signs are counted likewise. A percentage is null where the mean size is within the margin. Agreement between methods doesn't show that they're right.", "quantities": [{"quantity": "the solution energy from the guest's element, with the replaced atom going to its own pure element, in eV", "methods_and_checks": [{"for": ["TiB₂ (Ti site)", "ZrB₂ (Zr site)", "NbB₂ (Nb site)", "MoP (Mo site)", "HfB₂ (Hf site)", "TaB₂ (Ta site)", "IrO₂ (Ir site)"], "about": "Calculated in the DFT code at 0 K, at r²SCAN's structures, which began from a learned potential's search. The other methods are single points. These solution energies haven't been checked against measurements."}, {"for": ["RuO₂ (Ru site)"], "about": "The other methods are single points. These solution energies haven't been checked against measurements."}], "members": [{"member": "TiB₂ (Ti site)", "note": "Its own record lists a doubt.", "r²SCAN": 6.9, "PBEsol": 6.89, "RPBE": 6.69, "optB86b-vdW": 6.78}, {"member": "ZrB₂ (Zr site)", "note": "Its own record lists a doubt.", "r²SCAN": 5.59, "PBEsol": 5.67, "RPBE": 5.52, "optB86b-vdW": 5.58}, {"member": "NbB₂ (Nb site)", "note": "Its own record lists a doubt.", "r²SCAN": 4.7, "PBEsol": 4.82, "RPBE": 4.72, "optB86b-vdW": 4.64}, {"member": "MoP (Mo site)", "r²SCAN": 3.7, "PBEsol": 3.82, "RPBE": 3.69, "optB86b-vdW": 3.67}, {"member": "RuO₂ (Ru site)"}, {"member": "HfB₂ (Hf site)", "note": "Its own record lists a doubt.", "r²SCAN": 5.85, "PBEsol": 5.88, "RPBE": 5.65, "optB86b-vdW": 5.75}, {"member": "TaB₂ (Ta site)", "note": "Its own record lists a doubt.", "r²SCAN": 4.5, "PBEsol": 4.6, "RPBE": 4.43, "optB86b-vdW": 4.4}, {"member": "IrO₂ (Ir site)", "r²SCAN": 0.87, "PBEsol": 0.74, "RPBE": 0.39, "optB86b-vdW": 0.69}]}, {"quantity": "the migration barrier of the guest and a vacancy as a pair, along the easiest direction, in eV", "methods_and_checks": [{"for": ["TiB₂ (Ti site)", "ZrB₂ (Zr site)", "NbB₂ (Nb site)", "MoP (Mo site)", "HfB₂ (Hf site)", "TaB₂ (Ta site)", "IrO₂ (Ir site)"], "about": "Calculated in the DFT code at 0 K, at r²SCAN's structures, which began from a learned potential's search. The other methods are single points. In compounds, activation energies were on average 51% off the measured ones, and 9 of 10 were too high. That misses our mark for the values."}, {"for": ["RuO₂ (Ru site)"], "about": "The other methods are single points. In compounds, activation energies were on average 51% off the measured ones, and 9 of 10 were too high. That misses our mark for the values."}], "members": [{"member": "TiB₂ (Ti site)", "note": "Its own record lists a doubt.", "r²SCAN": 5.44, "PBEsol": 5.56, "RPBE": 5.2, "optB86b-vdW": 5.36}, {"member": "ZrB₂ (Zr site)", "note": "Its own record lists a doubt.", "r²SCAN": 5.01, "PBEsol": 5.16, "RPBE": 4.92, "optB86b-vdW": 5.01}, {"member": "NbB₂ (Nb site)", "note": "Its own record lists a doubt.", "r²SCAN": 5.79, "PBEsol": 6.09, "RPBE": 5.68, "optB86b-vdW": 5.77}, {"member": "MoP (Mo site)", "note": "Its own record lists a doubt.", "r²SCAN": 3.9, "PBEsol": 4.1, "RPBE": 3.76, "optB86b-vdW": 3.93}, {"member": "RuO₂ (Ru site)"}, {"member": "HfB₂ (Hf site)", "note": "Its own record lists a doubt.", "r²SCAN": 5.51, "PBEsol": 5.6, "RPBE": 5.29, "optB86b-vdW": 5.42}, {"member": "TaB₂ (Ta site)", "note": "Its own record lists a doubt.", "r²SCAN": 6.02, "PBEsol": 6.25, "RPBE": 5.79, "optB86b-vdW": 5.91}, {"member": "IrO₂ (Ir site)", "note": "Its own record lists a doubt.", "r²SCAN": 4.44, "PBEsol": 4.33, "RPBE": 3.89, "optB86b-vdW": 4.22}]}, {"quantity": "the activation energy at a fixed concentration of vacancies, in eV", "methods_and_checks": [{"for": ["TiB₂ (Ti site)", "ZrB₂ (Zr site)", "NbB₂ (Nb site)", "MoP (Mo site)", "HfB₂ (Hf site)", "TaB₂ (Ta site)", "IrO₂ (Ir site)"], "about": "Calculated in the DFT code at 0 K, at r²SCAN's structures, which began from a learned potential's search. The other methods are single points. In compounds, activation energies were on average 51% off the measured ones, and 9 of 10 were too high. That misses our mark for the values."}, {"for": ["RuO₂ (Ru site)"], "about": "The other methods are single points. In compounds, activation energies were on average 51% off the measured ones, and 9 of 10 were too high. That misses our mark for the values."}], "members": [{"member": "TiB₂ (Ti site)", "note": "Its own record lists a doubt.", "r²SCAN": 5.38, "PBEsol": 5.46, "RPBE": 5.11, "optB86b-vdW": 5.28}, {"member": "ZrB₂ (Zr site)", "note": "Its own record lists a doubt.", "r²SCAN": 5.08, "PBEsol": 5.19, "RPBE": 4.94, "optB86b-vdW": 5.04}, {"member": "NbB₂ (Nb site)", "note": "Its own record lists a doubt.", "r²SCAN": 5.72, "PBEsol": 6.03, "RPBE": 5.62, "optB86b-vdW": 5.71}, {"member": "MoP (Mo site)", "note": "Its own record lists a doubt.", "r²SCAN": 3.57, "PBEsol": 3.8, "RPBE": 3.44, "optB86b-vdW": 3.63}, {"member": "RuO₂ (Ru site)"}, {"member": "HfB₂ (Hf site)", "note": "Its own record lists a doubt.", "r²SCAN": 5.64, "PBEsol": 5.71, "RPBE": 5.39, "optB86b-vdW": 5.52}, {"member": "TaB₂ (Ta site)", "note": "Its own record lists a doubt.", "r²SCAN": 5.97, "PBEsol": 6.21, "RPBE": 5.74, "optB86b-vdW": 5.86}, {"member": "IrO₂ (Ir site)", "note": "Its own record lists a doubt.", "r²SCAN": 4.39, "PBEsol": 4.29, "RPBE": 3.84, "optB86b-vdW": 4.18}]}, {"quantity": "the binding energy of the lowest pair of the guest and a vacancy, positive where they attract, in eV", "methods_and_checks": [{"for": ["TiB₂ (Ti site)", "ZrB₂ (Zr site)", "NbB₂ (Nb site)", "MoP (Mo site)", "HfB₂ (Hf site)", "TaB₂ (Ta site)", "IrO₂ (Ir site)"], "about": "Calculated in the DFT code at 0 K, at r²SCAN's structures, which began from a learned potential's search. The other methods are single points. In compounds, activation energies were on average 51% off the measured ones, and 9 of 10 were too high. That misses our mark for the values."}, {"for": ["RuO₂ (Ru site)"], "about": "The other methods are single points. In compounds, activation energies were on average 51% off the measured ones, and 9 of 10 were too high. That misses our mark for the values."}], "members": [{"member": "TiB₂ (Ti site)", "note": "Its own record lists a doubt.", "r²SCAN": 0.06, "PBEsol": 0.1, "RPBE": 0.09, "optB86b-vdW": 0.09}, {"member": "ZrB₂ (Zr site)", "note": "Its own record lists a doubt.", "r²SCAN": -0.07, "PBEsol": -0.03, "RPBE": -0.02, "optB86b-vdW": -0.02}, {"member": "NbB₂ (Nb site)", "note": "Its own record lists a doubt.", "r²SCAN": 0.07, "PBEsol": 0.06, "RPBE": 0.06, "optB86b-vdW": 0.06}, {"member": "MoP (Mo site)", "note": "Its own record lists a doubt.", "r²SCAN": 0.33, "PBEsol": 0.3, "RPBE": 0.32, "optB86b-vdW": 0.3}, {"member": "RuO₂ (Ru site)"}, {"member": "HfB₂ (Hf site)", "note": "Its own record lists a doubt.", "r²SCAN": -0.14, "PBEsol": -0.11, "RPBE": -0.09, "optB86b-vdW": -0.1}, {"member": "TaB₂ (Ta site)", "note": "Its own record lists a doubt.", "r²SCAN": 0.05, "PBEsol": 0.04, "RPBE": 0.04, "optB86b-vdW": 0.04}, {"member": "IrO₂ (Ir site)", "note": "Its own record lists a doubt.", "r²SCAN": 0.05, "PBEsol": 0.04, "RPBE": 0.04, "optB86b-vdW": 0.04}]}]}